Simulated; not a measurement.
{"property": "binding energies and charge levels of a defect pair", "host": "bixbyite In₂O₃", "formula": "In2O3", "space_group": "Ia-3", "defect": "F on a site of O next to Ge on a site of In", "symbol": "F_O–Ge_In", "method": "The defects' values and the gaps are calculated by DFT, and not measured. The main ones are the hybrid HSE06's, with PBE0's and r²SCAN's beside them where those were obtained. The program is the DFT code, a plane-wave PAW code, at 420 eV, with one mean-value k-point in each supercell. In every functional the cell is held at r²SCAN's lattice, and the host's sites and the distances between them are r²SCAN's. At each charge r²SCAN relaxed many starts in the small cell (sites, bonds made or broken, spins and random moves), and the best of those in the main cell. HSE06 then relaxed the best few at the charges that might be stable, with further starts where a carrier might settle on one atom. PBE0, whose gap is wider, relaxed HSE06's lowest states again. Charged cells have Kumagai and Oba's correction (Phys. Rev. B 89, 195205), by our own code, with the static permittivity. Band edges are the perfect crystal's in the same functional, a hybrid's from a coarse mesh plus r²SCAN's change to a fine one, and they aren't shifted to the measured gap. As a check of the size, r²SCAN's lowest structures were relaxed again in the large cell. There is no spin–orbit coupling, dispersion term or vibrational energy. Each run's spin is collinear and fixed. Open shells with no net spin were tried only on dangling bonds in a covalent crystal, or where some moments had turned over by themselves. Holes on separate anions were mostly tried only with parallel spins, so their net spin is undecided.", "known_error": "Against 60 measured levels of pairs, most of them in Si and none a deep one in an oxide, this method's HSE06 missed by 0.09 eV on average and by at most 0.42, so close levels or spins may be in the wrong order, and 14 of the 60 came out metastable or at or beyond a band's edge. Against 18 measured binding energies HSE06 missed by 0.21 eV on average and by at most 0.74, nearly always binding too strongly. Other functionals' values weren't checked against measurements. Levels in wide-gap oxides and nitrides are probably less sure, since they move with the share of exact exchange. The large cell moved about 95% of r²SCAN's levels and bindings by 0.09 eV or less, though it tends to move a layered host's further. Searching 61 defects again, with three times the random moves, found a lower state in HSE06 for 5 of them, by 0.2 to 0.5 eV, and at 7 of 183 stable charges.", "definitions": "The two parts are nearest neighbours of their kinds of site, and an interstitial lies beside its partner or on an atom beside it. A binding energy is the separate parts' energy less the pair's, so it's positive where they attract. At a fixed charge the parts share it in the cheapest way that their counted states allow, which may leave a hole (h⁺) or an electron (e⁻) to the crystal. At a given Fermi level each has its own stable charge, and electrons come and go at that level. A neutral defect is the lowest of its neutral state and its charged ones with their carriers given to the crystal, at the band's edge or self-trapped. Each charge has the lowest sites, shape and spin that were found for it, so a level may join states on unlike sites. Levels are thermodynamic. Stable charges, structures and unlabelled values are HSE06's. A level at or just beyond an edge is of a localised state, and may lie inside the real gap, above all where HSE06's is too narrow. Another functional's values are for the same charges, from its own valence band, and may lie outside its own gap. They're left out where no such state was obtained in it, or its lowest isn't counted. A state isn't counted if a carrier has over 30% of its weight spread on the far half of the atoms, so shallow, hydrogen-like levels are missing, and such a donor or acceptor shows as charged across the gap. Nor is one in which the host breaks down at an extreme charge, by joining its anions with more holes than the parts bring or by further atoms leaving their sites, though most that have a milder charge's shape do count, as do most pairs with v_O at +2. Such states weren't searched in full. A state's energy is its cell's less the perfect cell's, with its electrons exchanged at the valence band's top and no reservoir for its atoms. Its nearest atoms are in Å from its middle. An atom's moment is the spin in its share of the cell, which can be a neighbour's dangling bond's. A small v is a vacancy.", "band_gap_eV": {"HSE06": 2.6, "PBE0": 3.3, "r2SCAN": 1.66}, "binding_energies": {"at_fixed_charge": [{"reaction": "F_O(+1) + Ge_In(+1) → F_O–Ge_In(+2)", "binding_eV": {"HSE06": -0.23, "PBE0": -0.22, "r2SCAN": -0.26, "r2SCAN_in_the_large_cell": -0.28}}], "by_fermi_level_in_HSE06": [{"fermi_level": "the host's own trapped hole's", "reaction": "F_O(+1) + Ge_In(+1) → F_O–Ge_In(+2)", "binding_eV": {"HSE06": -0.23}}, {"fermi_level": "mid-gap", "reaction": "F_O(+1) + Ge_In(+1) → F_O–Ge_In(+2)", "binding_eV": {"HSE06": -0.23}}, {"fermi_level": "the conduction band's bottom", "reaction": "F_O(+1) + Ge_In(+1) → F_O–Ge_In(+2)", "binding_eV": {"HSE06": -0.23}}], "between_neutral_defects_in_HSE06": {"binding_eV": {"HSE06": -0.23}, "with_their_carriers_in_the_crystal": ["F_O–Ge_In(+2)", "F_O(+1)", "Ge_In(+1)"]}, "further_apart_in_r2SCAN": {"charge": 2, "about": "Some pairings beyond nearest neighbours, on the nearest pair's kinds of site, each relaxed once at its spin, with no search. A negative energy means that it's bound more strongly.", "pairings": [{"sites_apart_Å": 3.83, "energy_above_the_nearest_pair_eV": {"r2SCAN": 0.32}}, {"sites_apart_Å": 4.03, "energy_above_the_nearest_pair_eV": {"r2SCAN": 0.3}}, {"sites_apart_Å": 4.28, "energy_above_the_nearest_pair_eV": {"r2SCAN": 0.27}}, {"sites_apart_Å": 4.3, "energy_above_the_nearest_pair_eV": {"r2SCAN": 0.25}}, {"sites_apart_Å": 4.31, "energy_above_the_nearest_pair_eV": {"r2SCAN": 0.31}}, {"sites_apart_Å": 4.34, "energy_above_the_nearest_pair_eV": {"r2SCAN": 0.32}}, {"sites_apart_Å": 4.78, "energy_above_the_nearest_pair_eV": {"r2SCAN": 0.32}}, {"sites_apart_Å": 4.98, "energy_above_the_nearest_pair_eV": {"r2SCAN": 0.21}}]}}, "stable_charges_in_HSE06": [2], "charge_transition_levels": [], "parts_alone": {"F_O": {"stable_charges_in_HSE06": [1], "charge_transition_levels": []}, "Ge_In": {"stable_charges_in_HSE06": [1], "charge_transition_levels": []}}, "states": [{"method": "HSE06", "charge": 2, "stable_for_fermi_levels_eV": [0.0, 2.6], "net_spin_μB": 0, "structure": "One F lies 0.34 Å from a 4-fold site of O, with 3 In at 2.17 to 2.27 Å, 5 O at 2.69 to 2.81 Å and 1 Ge at 2.76 Å. One Ge lies on a 6-fold site of In, with 5 O at 1.81 to 2.05 Å. Those two atoms are 2.76 Å apart.", "energy_eV": {"HSE06": 1059.631}, "of_which_Kumagai_Oba_correction_eV": 0.444, "nearest_atoms": ["F -0.77 0.88 -0.73", "Ge 0.77 -0.88 0.73", "O 2.11 -1.67 1.66", "O 0.03 0.44 1.81", "O 0.02 -1.82 -0.70", "O 1.91 0.14 -0.36", "O -0.46 -2.12 1.80", "In -1.59 1.83 1.03", "In -1.56 -0.80 -1.96", "In 1.05 1.45 -1.96", "O -2.52 2.91 -0.53", "O -0.18 0.19 -3.27", "O -0.12 2.97 -2.86"], "next_state_found": {"method": "HSE06", "higher_by_eV": {"HSE06": 0.12}, "net_spin_μB": 0, "structure": "One F lies on a 4-fold site of O, with 3 In at 2.21 to 2.37 Å, 1 Ge at 2.39 Å and 5 O at 2.64 to 2.82 Å. One Ge lies on a 6-fold site of In, with 5 O at 1.83 to 1.92 Å. Those two atoms are 2.39 Å apart."}}], "search": {"charges_tried": [0, 1, 2], "r2SCAN_relaxations_in_the_small_cell": 130, "r2SCAN_relaxations_in_the_main_cell": 6, "HSE06_relaxations": 3}, "host_crystal": {"lattice": "relaxed in r²SCAN", "primitive_cell_Å": ["5.0785 5.0785 5.0785", "5.0785 -5.0785 -5.0785", "-5.0785 5.0785 -5.0785"], "atoms_Å": ["In 0.0000 0.0000 0.0000", "In 0.0000 5.0785 0.0000", "In 0.0000 0.0000 -5.0785", "In 5.0785 0.0000 0.0000", "In -2.1945 5.0785 -2.5393", "In 7.2731 0.0000 -2.5393", "In 2.1945 0.0000 -2.5393", "In 2.8840 5.0785 -2.5393", "In 2.5393 2.8840 0.0000", "In 2.5393 2.1945 -5.0785", "In 7.6178 2.1945 0.0000", "In -2.5393 2.8840 -5.0785", "In 0.0000 2.5393 -7.2731", "In 5.0785 2.5393 2.1945", "In 5.0785 2.5393 -2.8840", "In 0.0000 2.5393 -2.1945", "O 0.9685 1.4232 -3.7361", "O 4.1100 3.6553 -1.3424", "O -0.9685 3.6553 -3.7361", "O 6.0471 1.4232 -1.3424", "O 0.9685 8.7339 -1.3424", "O 4.1100 -3.6553 -3.7361", "O -0.9685 6.5017 -1.3424", "O 6.0471 -1.4232 -3.7361", "O 1.3424 6.0471 -3.6553", "O 3.7361 -0.9685 -1.4232", "O 1.3424 4.1100 -1.4232", "O 3.7361 0.9685 -3.6553", "O 3.7361 6.0471 3.6553", "O 1.3424 -0.9685 -8.7339", "O 3.7361 4.1100 1.4232", "O 1.3424 0.9685 -6.5017", "O 1.4232 6.4210 0.9685", "O 3.6553 -1.3424 -6.0471", "O 3.6553 6.4210 -0.9685", "O 1.4232 -1.3424 -4.1100", "O 3.6553 3.7361 -4.1100", "O 1.4232 1.3424 -0.9685", "O 1.4232 3.7361 -6.0471", "O 3.6553 1.3424 0.9685"], "static_permittivity_in_r2SCAN_xx_yy_zz": [10.5, 10.5, 10.5], "supercells": {"small": {"atoms": 80, "nearest_image_Å": 10.2}, "main": {"atoms": 160, "nearest_image_Å": 14.4, "matrix": [[-1, 1, 0], [-1, -1, -2], [-1, -2, -1]], "k_point": [-0.02, 0.52, -0.25]}, "large": {"atoms": 320, "nearest_image_Å": 17.6}}}, "notes_on_the_results": {"notes_with_values_in_HSE06_unless_they_name_another_method": ["In HSE06 the host traps a hole by itself, 0.11 eV from the band's edge, so a further one that a defect holds no more than 0.05 eV deeper isn't counted."]}, "run_times": ["search of many r²SCAN relaxations, four at a time, in the small cell, 7 runs (80 atoms): 469 to 1,435 s each on 16 vCPUs (AMD EPYC).", "r²SCAN relaxation, in the main cell, 15 runs: 64 to 163 s each on 8 vCPUs (AMD EPYC, Intel Xeon).", "HSE06 band edges, in the primitive cell (40 atoms): 15 s on 32 vCPUs (AMD EPYC).", "r²SCAN band edges, in the primitive cell, 2 runs (40 atoms): 7 to 12 s each on 32 vCPUs (AMD EPYC).", "HSE06 relaxation, in the main cell, 4 runs: 6 to 8 s each on one H100.", "r²SCAN relaxation, in the large cell: 54 s on 32 vCPUs (AMD EPYC).", "r²SCAN relaxation, in the large cell: 7 s on one H100.", "PBE0 relaxation, in the main cell, 2 runs: 7 s each on one H100.", "PBE0 band edges, in the primitive cell (40 atoms): 12 s on 32 vCPUs (AMD EPYC)."]}